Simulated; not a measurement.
{"formula": "TaIr", "space_group": "Pmma", "property": "Bader charges", "method": {"name": "r²SCAN, with Bader's analysis of the density", "program": "our DFT code", "known_error": "In our tests on over 100 crystals, our DFT code's and VASP's mean charges of an element differed by 0.01 e in the median, and by about 0.3 e at most, in perchlorates, where our DFT code's match a calculation with all the electrons."}, "notes": ["Sites are numbered by element in the order of the structure's list, and are given only where an element's atoms differ by 0.05 e or more.", "A Bader charge is not an oxidation state: in a salt it's usually smaller, and in an alloy it also counts how the atoms share the space.", "Our own script averages the atoms' charges, and gives any maximum of the density on a bond between two like atoms of a non-metal or metalloid to those atoms.", "Electrons between the atoms, as in an electride, count as an atom's unless the density has a maximum there.", "The values leave out spin–orbit coupling.", "The remaining notes are on the crystal's structure and ground state.", "A real form can lie above another if it is made at high pressure or temperature. DFT can also misrank two forms, as r²SCAN puts rutile above anatase, and hcp Co above bcc."], "values": {"mean_charges_e": {"Ta": 1.32, "Ir": -1.32}, "charges_of_unlike_sites_e": {"Ta1": 1.36, "Ta2": 1.3, "Ir1": -1.37, "Ir2": -1.3}, "mean_basin_volumes_Å3": {"Ta": 12.8, "Ir": 18.9}}, "structure": {"cell": {"a": 13.768, "b": 2.863, "c": 4.826}, "sites": [["Ta", "2e", 0.25, 0, 0.055], ["Ta", "4i", 0.0858, 0, 0.6756], ["Ir", "2f", 0.25, 0.5, 0.5439], ["Ir", "4j", 0.0819, 0.5, 0.1776]], "relaxed_in": "r²SCAN", "starting_structure": "a measured one from the Crystallography Open Database"}, "ground_state": {"method": "r²SCAN", "program": "our DFT code", "energy_above_hull_meV_per_atom": 10, "magnetic_order": "none"}, "notes_on_the_results": {"notes": ["The remaining notes are on the crystal's structure and ground state.", "The crystal lies 10 meV per atom above another structure of this formula, one built by analogy in space group Cmcm."]}, "run_times": {"this_property": ["Our DFT code, r²SCAN single point with Bader charges (12 atoms, 480 k-points): 29 s on 16 vCPUs (AMD EPYC)."]}}